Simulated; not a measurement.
{"series": "Guests put into the same voids of amorphous WN, in which only the guest changes", "guest": "Nb", "host": "amorphous WN", "what": "One extra Nb atom, put in turn into each cell's roomiest void and the roomiest that lies 4.5 Å or more from that, and the lowest way that was found out of the place in which it comes to rest. That can be the site of a host atom, which it has pushed away. These are single hops, often uphill or with neighbours moving too, and not a path across the film.", "method": "Plane-wave PAW DFT in our DFT code, in neutral cells at the host's own lattice, with a Gaussian smearing of 0.1 eV and no vibrational terms. r²SCAN relaxed the atoms to about 0.025 eV/Å, and ran climbing-image elastic bands to 0.06, at the one k-point (¼, ¼, ¼) and without the program's default test that a top has only one unstable direction. Its energies are single points with a search for lower electronic states, on a shifted 2×2×2 mesh, with a smooth cutoff centred on 510 eV, and are extrapolated to no smearing. PBEsol and RPBE have the same structures, scaled to the host's volume in that functional, with no relaxation or search of their own, so a very low barrier can come out negative. They start from r²SCAN's state, or for a foreign guest from V to Ni afresh, with a moment on it.", "search": "The learned potential PET-MAD-S 1.6 let the guest fall, up to six times, to any lower state that it found within 2 Å or behind a barrier under 0.3 eV. It then pulled it in up to 16 directions until it rested in a well 2 Å or more away, and relaxed up to six of those paths. r²SCAN ran up to four of the lowest. From r²SCAN's start, another learned potential then made bands to up to 32 points around the guest, and r²SCAN ran up to three of the lowest. Where r²SCAN met a lower start, both searches proposed again from there, for up to six rounds in all. r²SCAN's lowest band from the last start that moves the guest 1.8 Å or more is given, with any that ends in a well preferred. In 2 of the voids a like guest's result pointed to a much lower path or site, so its path, or its whole structure with this guest in its place, was tried too, with more rounds from any lower start. ", "definitions": "The solution energy is the cell's with the guest, less the host's and that of an atom of the guest's element. Where the host relaxed to a lower state once the guest was taken out, that state is the reference (host_settled_by_eV). The barrier is the path's top over its start, and the top over the element is the sum of those two. Any settling of the glass along the path counts in its top and end. An element's reference is its crystal, relaxed in each functional: body-centred cubic Nb. A rate is (kT/h) exp(−barrier/kT), with that prefactor assumed, for a guest that is already at the start. It ignores the hop back, and so is no rate of diffusion. Neighbours lie within 0.45 Å of the sum of the two covalent radii. Charges and volumes are Bader's, and are null where the program warned of unstable basins at or beside the guest, and for Be, whose charges proved erratic. Moments are Hirshfeld's, and in a host that is otherwise no magnet a small one on the cell alone may be an artefact. atoms_near lists those within 3.6 Å of the guest, by their x, y and z from it in Å. band is at the one k-point, and gives each image's distance of the guest from its start in Å, and its energy in eV. Of the other bands, an unfinished one was usually stopped as too high, so its top is no saddle, and one to no well ends under 0.05 eV below its top. band's_warnings are the program's own codes. estimated_change_at_a_relaxed_volume_eV comes from the pressures and the bulk modulus, and isn't included in any value.", "lab_check": "This missed its check. It rests on three loose measurements of Cu's activation energy, with a mark of 25% on average. The last probably includes the energy of solution, and our mean top over the element is 58% under it. We found no value that we could use for amorphous Ta–N, Ta–Si–N, Ti–Si–N, W–N or a carbide. In 32 scored cases in metallic glasses the same barrier was on average 53% off, and too low in all. So these single hops' barriers and rates shouldn't be taken for those of long-range diffusion. No solution energy was checked.", "known_errors": "Sites differ, so in nitrides and carbides a case's mean solution energy has a standard error of about 0.24 eV (34% of its typical size), and its mean barrier one of 0.23 eV (18%). In other hosts those are 0.16 eV (26%) and 0.18 eV (16%). A missed path leaves a barrier too high, and a missed site leaves a solution energy too high and usually its barrier too low. A settling of the glass that no run exposed counts as binding, and leaves a solution energy too low. The later rounds of the search lowered the first round's top by over 0.1 eV in 161 of 791 voids. In 5% of hops the motion across the top is chiefly the host's, so the barrier of the guest's own step may differ. In 15 cases, a search twice as hard from another seed moved 90 solution energies by a mean of 0.24 eV (31% of their mean size): 22 down and 14 up by over 0.1 eV, and at worst by 2.0. It moved 88 barriers by a mean of 0.29 eV (22% of their mean size): 22 down and 24 up by over 0.1 eV, and at worst by 2.5. It moved those 15 cases' mean barriers by a mean of 0.16 eV (12% of their mean size). Going from the one k-point to the mesh moved 1309 barriers of voids and vacancies by a mean of 0.05 eV (5% of their mean size), and a 3×3×3 mesh then moved 16 voids' barriers by a mean of 0.02 eV (1% of their mean size). VASP's r²SCAN, on the same structures, differed from 23 barriers by a mean of 0.005 eV (0.5% of their mean size). The test of a top's order left 13 voids' barriers unchanged, 12 of them in metallic glasses. Three more, in trial cells of nitrides, gave no comparison, as the repeat found a lower start. No larger cell was tried.", "the_host": {"cells": "3 periodic cells with no surface, chosen from four or five for a low energy and no strong Bragg peak, though so small a cell can be partly ordered or demixed. Learned potentials quenched them from the melt (NEP89, under 1 GPa, at about 200 and 500 K/ps; PET-MAD-S 1.6 at about 300 K/ps), with springs to keep hot anions from pairing. The learned PET-MAD-S 1.6 annealed each briefly and kept whichever of 360 or more local disturbances, swaps of unlike atoms among them, lowered it, and r²SCAN relaxed it to about zero stress. Such a glass can still settle further, and a deposited film can be more porous, less pure or crystalline.", "atoms_in_a_cell": {"N": 56, "W": 56}, "in_r²SCAN_without_spin": {"density_g_cm3": 14.01, "one_cell's_rough_bulk_modulus_GPa": 280, "states_at_the_Fermi_level_per_eV_and_atom": 0.3, "mean_Bader_charges_e": {"N": -1.47, "W": 1.47}}}, "over_the_voids": {"solution_energy_eV": {"count": 6, "mean": {"PBEsol": -1.72, "RPBE": -1.02}, "r²SCAN's_range": [-2.29, -0.52], "r²SCAN's_standard_error": 0.24, "methods'_agreement_beyond_0.05_eV": {"on_each_member's_sign": {"agree": 6, "disagree": 0}, "on_each_pair's_order": {"agree": 13, "disagree": 0, "too_close_to_tell": 2}}}, "barrier_eV": {"count": 6, "mean": {"r²SCAN": 1.33, "PBEsol": 1.39, "RPBE": 1.25}, "r²SCAN's_range": [1.88], "r²SCAN's_standard_error": 0.15, "methods'_agreement_beyond_0.05_eV": {"on_each_member's_sign": {"agree": 6, "disagree": 0}, "on_each_pair's_order": {"agree": 8, "disagree": 2, "too_close_to_tell": 5}}}, "top_over_the_element_eV": {"count": 6, "mean": {"r²SCAN": 0.05, "PBEsol": -0.33, "RPBE": 0.24}, "r²SCAN's_range": [-1.51, 0.76], "r²SCAN's_standard_error": 0.35, "methods'_agreement_beyond_0.05_eV": {"on_each_member's_sign": {"agree": 4, "disagree": 1, "too_close_to_tell": 1}, "on_each_pair's_order": {"agree": 14, "disagree": 0, "too_close_to_tell": 1}}}}, "voids": [{"cell": 1, "solution_energy_eV": {"r²SCAN": -1.16, "PBEsol": -1.63, "RPBE": -0.87}, "barrier_eV": {"r²SCAN": 1.88, "PBEsol": 1.97, "RPBE": 2.06}, "top_over_the_element_eV": {"r²SCAN": 0.73, "PBEsol": 0.33}, "end_over_start_eV": {"r²SCAN": 1.21, "RPBE": 1.37}, "log10_of_the_hop's_rate_per_s": {"100 °C": {"r²SCAN": -12.5, "PBEsol": -13.7, "RPBE": -14.9, "spread": 2.4}, "400 °C": {"r²SCAN": -0.9, "PBEsol": -1.6, "RPBE": -2.3, "spread": 1.4}}, "in_r²SCAN": {"start's_distance_from_the_void_Å": 0.3, "at_the_start": {"neighbours": {"N": {"count": 5, "shortest_Å": 2.08, "mean_Å": 2.14}, "W": {"count": 9, "shortest_Å": 2.83, "mean_Å": 3.01}}, "charge_e": 1.73, "volume_Å³": 11.7, "moment_μB": 0.0}, "host_atoms_displaced_over_1_Å_at_the_start": {}, "rise_in_the_cell's_pressure_on_insertion_GPa": 1.19, "estimated_change_at_a_relaxed_volume_eV": {"solution_energy": -0.02, "barrier": 0.02}, "at_the_top": {"neighbours": {"N": {"count": 5, "shortest_Å": 2.01, "mean_Å": 2.24}, "W": {"count": 7, "shortest_Å": 2.6, "mean_Å": 3.07}}, "charge_e": 1.7, "volume_Å³": 13.3, "moment_μB": 0.0}, "moving_most_across_the_top": "the guest", "at_the_end": {"neighbours": {"N": {"count": 4, "shortest_Å": 2.07, "mean_Å": 2.1}, "W": {"count": 8, "shortest_Å": 2.77, "mean_Å": 3.07}}, "charge_e": 1.65, "volume_Å³": 13.1, "moment_μB": 0.0}, "jump_Å": 2.7, "neighbours_left_behind": 10, "other_atoms_that_moved_over_1_Å": [], "band": [[0.0, 0.0], [0.0, 0.05], [0.1, 0.12], [0.1, 0.39], [0.4, 0.61], [0.8, 0.62], [1.1, 0.73], [1.6, 1.42], [2.2, 1.74], [2.6, 1.1], [2.7, 1.07]], "other_bands'_tops_eV": ["2.20", "2.17 (unfinished)", "3.64 (unfinished)"], "moved_with_spin": false, "rise_in_the_cell's_pressure_from_start_to_top_GPa": -0.7}}, {"cell": 1, "solution_energy_eV": {"r²SCAN": -0.52, "PBEsol": -1.0, "RPBE": -0.48}, "barrier_eV": {"PBEsol": 1.35, "RPBE": 1.3}, "top_over_the_element_eV": {"r²SCAN": 0.76, "PBEsol": 0.35, "RPBE": 0.82}, "end_over_start_eV": {"r²SCAN": -1.25, "PBEsol": -1.11, "RPBE": -1.06}, "log10_of_the_hop's_rate_per_s": {"100 °C": {"r²SCAN": -4.4, "PBEsol": -5.3, "RPBE": -4.7, "spread": 0.9}, "400 °C": {"r²SCAN": 3.5, "PBEsol": 3.0, "RPBE": 3.4, "spread": 0.5}}, "in_r²SCAN": {"start's_distance_from_the_void_Å": 1.2, "at_the_start": {"neighbours": {"N": {"count": 5, "shortest_Å": 2.01, "mean_Å": 2.09}, "W": {"count": 7, "shortest_Å": 2.67, "mean_Å": 2.97}}, "charge_e": 1.89, "volume_Å³": 11.1, "moment_μB": 0.0, "atoms_near": "N -0.07 0.81 -1.84; N -0.58 -1.96 -0.03; N -2.00 0.64 0.18; N 0.61 1.98 0.43; N 1.60 -0.46 1.41; W 1.47 -2.23 0.15; W -0.97 2.42 -0.88; W 2.14 0.08 -1.88; W -2.49 -1.43 -0.26; W 2.57 1.16 0.63; W 0.61 -0.78 3.10; N -2.57 -0.52 -2.17; N -0.67 -2.17 2.56; W -0.24 2.84 2.01; N 0.45 1.24 3.28; N 2.62 1.99 -1.31"}, "host_atoms_displaced_over_1_Å_at_the_start": {"N": 1, "W": 1}, "rise_in_the_cell's_pressure_on_insertion_GPa": 2.3, "estimated_change_at_a_relaxed_volume_eV": {"solution_energy": -0.07, "barrier": 0.03}, "at_the_top": {"neighbours": {"N": {"count": 4, "shortest_Å": 1.96, "mean_Å": 2.11}, "W": {"count": 7, "shortest_Å": 2.63, "mean_Å": 2.98}}, "charge_e": 1.8, "volume_Å³": 12.0, "moment_μB": 0.0, "atoms_near": "N 0.56 1.56 -1.04; N -0.24 -1.72 1.16; N -1.38 0.93 1.40; N -1.98 -0.21 -0.94; W -2.15 -1.13 1.02; W -0.44 2.72 0.33; W -1.00 1.12 -2.35; W 1.77 -1.79 1.36; N 1.92 -0.76 -1.98; N 1.13 2.26 1.51; W 2.75 0.56 -0.90; N -0.36 -2.36 -2.06; W -2.92 1.40 0.03; N 2.13 -0.14 2.55"}, "moving_most_across_the_top": "the guest", "at_the_end": {"neighbours": {"N": {"count": 6, "shortest_Å": 2.04, "mean_Å": 2.22}, "W": {"count": 8, "shortest_Å": 2.82, "mean_Å": 3.08}}, "charge_e": 1.95, "volume_Å³": 10.9, "moment_μB": 0.0}, "jump_Å": 2.34, "neighbours_left_behind": 7, "other_atoms_that_moved_over_1_Å": [], "band": [[0.0, 0.0], [0.2, 0.46], [0.8, 1.18], [1.3, 1.32], [1.8, 0.6], [2.1, -0.72], [2.3, -1.18]], "other_bands'_tops_eV": ["1.32", "1.33", "6.93 (unfinished)", "2.25 (unfinished)"], "moved_with_spin": false, "rise_in_the_cell's_pressure_from_start_to_top_GPa": -0.44}}, {"cell": 2, "barrier_eV": {"PBEsol": 1.12, "RPBE": 1.02}, "end_over_start_eV": {"PBEsol": 0.72, "RPBE": 0.57}, "log10_of_the_hop's_rate_per_s": {"100 °C": {"r²SCAN": -4.5, "PBEsol": -2.2, "RPBE": -0.8, "spread": 3.7}, "400 °C": {"r²SCAN": 3.5, "PBEsol": 4.8, "RPBE": 5.5, "spread": 2.0}}, "host_settled_by_eV": {"r²SCAN": 0.27}, "in_r²SCAN": {"start's_distance_from_the_void_Å": 0.2, "at_the_start": {"neighbours": {"N": {"count": 6, "shortest_Å": 2.12, "mean_Å": 2.25}, "W": {"count": 8, "shortest_Å": 2.77, "mean_Å": 3.07}}, "charge_e": 1.88, "volume_Å³": 11.5, "moment_μB": 0.0, "atoms_near": "N -1.64 -0.87 -1.02; N -1.23 1.73 -0.30; N 0.63 -1.61 -1.39; N -0.15 0.68 2.14; N 2.00 -0.53 1.06; N -0.42 -2.11 1.20; W -2.75 0.25 0.15; N 0.36 1.12 -2.62; W -0.09 2.63 1.35; N 1.77 2.39 0.39; W 2.41 -1.69 -0.56; W 2.84 0.89 -0.44; W 0.80 -1.10 2.73; W -0.95 -2.85 -0.72; W 1.44 -0.53 -2.91; N -2.67 -0.58 1.88; W -0.68 2.69 -1.96"}, "host_atoms_displaced_over_1_Å_at_the_start": {"N": 3}, "rise_in_the_cell's_pressure_on_insertion_GPa": 0.88, "estimated_change_at_a_relaxed_volume_eV": {"solution_energy": 0.01, "barrier": -0.01}, "at_the_top": {"neighbours": {"N": {"count": 4, "shortest_Å": 2.01, "mean_Å": 2.1}, "W": {"count": 9, "shortest_Å": 2.73, "mean_Å": 3.12}}, "charge_e": 1.64, "volume_Å³": 13.4, "moment_μB": 0.0}, "moving_most_across_the_top": "the guest", "at_the_end": {"neighbours": {"N": {"count": 5, "shortest_Å": 2.04, "mean_Å": 2.19}, "W": {"count": 7, "shortest_Å": 2.68, "mean_Å": 2.95}}, "charge_e": 1.64, "volume_Å³": 12.5, "moment_μB": 0.0}, "jump_Å": 1.82, "neighbours_left_behind": 6, "other_atoms_that_moved_over_1_Å": ["N 1.0"], "band": [[0.0, 0.0], [0.0, 0.15], [0.0, 0.31], [0.1, 0.4], [0.1, 0.49], [0.6, 1.02], [0.9, 1.28], [1.3, 1.39], [1.6, 1.15], [1.8, 0.85], [1.8, 0.81]], "other_bands'_tops_eV": ["1.48", "2.14 (unfinished)", "2.42 (unfinished)", "2.68 (unfinished)", "2.70 (unfinished)", "2.91 (unfinished)"], "moved_with_spin": false, "rise_in_the_cell's_pressure_from_start_to_top_GPa": 0.79}}, {"cell": 2, "solution_energy_eV": {"r²SCAN": -1.43, "PBEsol": -2.15, "RPBE": -1.18}, "barrier_eV": {"r²SCAN": 1.17, "PBEsol": 1.14, "RPBE": 0.98}, "top_over_the_element_eV": {"r²SCAN": -0.26, "PBEsol": -1.01, "RPBE": -0.2}, "end_over_start_eV": {"r²SCAN": 0.92, "PBEsol": 1.09, "RPBE": 0.73}, "log10_of_the_hop's_rate_per_s": {"100 °C": {"r²SCAN": -2.9, "PBEsol": -2.5, "RPBE": -0.3, "spread": 2.6}, "400 °C": {"r²SCAN": 4.4, "PBEsol": 4.6, "RPBE": 5.8, "spread": 1.4}}, "in_r²SCAN": {"start's_distance_from_the_void_Å": 1.7, "at_the_start": {"neighbours": {"N": {"count": 5, "shortest_Å": 2.05, "mean_Å": 2.16}, "W": {"count": 7, "shortest_Å": 2.74, "mean_Å": 3.21}}, "charge_e": 1.91, "volume_Å³": 13.2, "moment_μB": 0.0}, "host_atoms_displaced_over_1_Å_at_the_start": {"W": 2}, "rise_in_the_cell's_pressure_on_insertion_GPa": 0.76, "estimated_change_at_a_relaxed_volume_eV": {"solution_energy": -0.01, "barrier": -0.04}, "at_the_top": {"neighbours": {"N": {"count": 5, "shortest_Å": 1.97, "mean_Å": 2.15}, "W": {"count": 9, "shortest_Å": 2.66, "mean_Å": 3.24}}, "charge_e": 2.07, "volume_Å³": 11.8, "moment_μB": 0.0}, "moving_most_across_the_top": "the guest", "at_the_end": {"neighbours": {"N": {"count": 5, "shortest_Å": 1.91, "mean_Å": 2.12}, "W": {"count": 8, "shortest_Å": 2.76, "mean_Å": 3.17}}, "charge_e": 2.02, "volume_Å³": 11.7, "moment_μB": 0.0}, "jump_Å": 1.88, "neighbours_left_behind": 5, "other_atoms_that_moved_over_1_Å": [], "band": [[0.0, 0.0], [0.1, 0.05], [0.6, 0.38], [1.0, 0.51], [1.3, 0.81], [1.5, 1.16], [1.9, 0.92]], "other_bands'_tops_eV": ["2.57 (unfinished)", "2.65 (unfinished)", "3.16 (unfinished)"], "moved_with_spin": false, "rise_in_the_cell's_pressure_from_start_to_top_GPa": 0.99}}, {"cell": 3, "solution_energy_eV": {"r²SCAN": -1.09, "PBEsol": -1.37, "RPBE": -0.75}, "end_over_start_eV": {"r²SCAN": 1.18, "PBEsol": 1.15, "RPBE": 1.02}, "log10_of_the_hop's_rate_per_s": {"100 °C": {"r²SCAN": -8.6, "PBEsol": -5.6, "RPBE": -5.6, "spread": 3.0}, "400 °C": {"r²SCAN": 1.2, "PBEsol": 2.9, "RPBE": 2.9, "spread": 1.7}}, "in_r²SCAN": {"start's_distance_from_the_void_Å": 1.5, "at_the_start": {"neighbours": {"N": {"count": 5, "shortest_Å": 1.98, "mean_Å": 2.22}, "W": {"count": 9, "shortest_Å": 2.75, "mean_Å": 3.07}}, "charge_e": 1.73, "volume_Å³": 11.7, "moment_μB": 0.0, "atoms_near": "N -0.77 1.12 -1.44; N -0.95 0.56 1.77; N 1.88 -0.75 -0.59; N -0.64 -1.85 1.08; N -2.58 -0.59 -0.54; W 0.56 1.75 2.05; W -1.30 -2.30 -0.78; W 2.70 0.25 1.03; W -0.01 -0.97 2.85; W -0.87 2.86 -0.37; W 1.07 -1.81 -2.24; N -0.87 -1.35 -2.64; W -2.86 0.73 1.05; N 2.29 2.31 0.83; N 1.05 3.13 -1.02; N 1.46 0.24 -3.14; W -2.87 1.12 -1.68; W -0.68 0.60 -3.41"}, "host_atoms_displaced_over_1_Å_at_the_start": {}, "rise_in_the_cell's_pressure_on_insertion_GPa": 1.35, "estimated_change_at_a_relaxed_volume_eV": {"solution_energy": -0.03, "barrier": -0.07}, "at_the_top": {"neighbours": {"N": {"count": 5, "shortest_Å": 1.98, "mean_Å": 2.28}, "W": {"count": 9, "shortest_Å": 2.63, "mean_Å": 3.07}}, "charge_e": 1.65, "volume_Å³": 11.7, "moment_μB": 0.0, "atoms_near": "N 1.49 0.34 1.26; N -0.89 -1.12 -1.48; N 1.02 0.76 -1.70; N 1.30 -2.16 0.53; W -1.03 0.82 -2.28; N -1.72 -1.21 1.64; W -0.69 0.58 2.55; W -1.55 2.32 0.19; W 1.14 2.56 -0.75; W 0.71 -2.62 -1.31; W -2.53 -1.84 -0.24; W -0.14 -2.75 1.90; W 2.24 -1.31 2.19; N -0.99 -3.27 -0.07; N 0.52 -0.95 3.28; N -1.16 2.51 2.17; N 1.48 3.01 1.25"}, "moving_most_across_the_top": "N, 3.5 Å from the guest", "at_the_end": {"neighbours": {"N": {"count": 5, "shortest_Å": 2.0, "mean_Å": 2.29}, "W": {"count": 11, "shortest_Å": 2.65, "mean_Å": 3.17}}, "charge_e": 1.6, "volume_Å³": 11.8, "moment_μB": 0.0}, "jump_Å": 2.2, "neighbours_left_behind": 4, "other_atoms_that_moved_over_1_Å": ["W 2.1", "N 1.0"], "band": [[0.0, 0.0], [0.0, 0.3], [0.0, 1.4], [0.1, 0.61], [0.3, 0.94], [1.1, 0.9], [1.4, 1.07], [1.5, 0.49], [1.8, 1.2], [2.1, 1.63], [2.2, 1.32]], "other_bands'_tops_eV": ["1.31 (to no well)", "1.95 (unfinished)", "4.75 (unfinished)", "5.00 (unfinished)"], "moved_with_spin": false, "rise_in_the_cell's_pressure_from_start_to_top_GPa": 1.26}}, {"cell": 3, "solution_energy_eV": {"r²SCAN": -2.29, "PBEsol": -2.6, "RPBE": -2.09}, "barrier_eV": {"PBEsol": 1.38, "RPBE": 0.8}, "top_over_the_element_eV": {"r²SCAN": -1.51, "PBEsol": -1.22}, "end_over_start_eV": {"r²SCAN": 0.7, "PBEsol": 1.44, "RPBE": 0.8}, "log10_of_the_hop's_rate_per_s": {"100 °C": {"r²SCAN": 2.4, "PBEsol": -5.8, "RPBE": 2.0, "spread": 8.2}, "400 °C": {"r²SCAN": 7.3, "PBEsol": 2.8, "RPBE": 7.1, "spread": 4.5}}, "in_r²SCAN": {"start's_distance_from_the_void_Å": 0.4, "at_the_start": {"neighbours": {"N": {"count": 3, "shortest_Å": 2.02, "mean_Å": 2.07}, "W": {"count": 10, "shortest_Å": 2.68, "mean_Å": 3.11}}, "charge_e": 1.46, "volume_Å³": 13.3, "moment_μB": 0.0}, "host_atoms_displaced_over_1_Å_at_the_start": {"N": 5, "W": 2}, "rise_in_the_cell's_pressure_on_insertion_GPa": 2.29, "estimated_change_at_a_relaxed_volume_eV": {"solution_energy": -0.08, "barrier": -0.31}, "at_the_top": {"neighbours": {"N": {"count": 5, "shortest_Å": 2.01, "mean_Å": 2.22}, "W": {"count": 8, "shortest_Å": 2.84, "mean_Å": 3.06}}, "charge_e": 1.7, "volume_Å³": 12.6, "moment_μB": 0.0, "atoms_near": "N 0.17 0.88 -1.80; N 0.92 0.34 1.76; N -1.84 -0.91 -0.58; N -0.17 -2.15 0.88; N 0.53 2.56 0.16; W -0.14 -1.17 2.59; W -0.95 2.44 -1.32; N 2.19 -1.95 -0.31; W -0.91 -2.73 -0.82; W 2.62 -0.66 1.30; W 1.99 1.93 -1.21; W -2.79 -0.44 1.17; W -0.80 2.65 1.62; W 3.03 -0.58 -1.43; N -0.96 1.40 3.16"}, "moving_most_across_the_top": "the guest", "at_the_end": {"neighbours": {"N": {"count": 4, "shortest_Å": 2.02, "mean_Å": 2.11}, "W": {"count": 8, "shortest_Å": 2.67, "mean_Å": 3.04}}, "charge_e": 1.73, "volume_Å³": 12.1, "moment_μB": 0.0}, "jump_Å": 2.25, "neighbours_left_behind": 8, "other_atoms_that_moved_over_1_Å": ["N 1.9", "N 1.3"], "band": [[0.0, 0.0], [0.3, -0.05], [0.9, 0.12], [1.0, 0.57], [0.9, 0.37], [0.9, -0.02], [1.1, 0.44], [1.7], [2.2, 0.58], [2.2, 0.56]], "band's_warnings": ["neb_end_point"], "other_bands'_tops_eV": ["2.45", "5.10 (unfinished)"], "moved_with_spin": false, "rise_in_the_cell's_pressure_from_start_to_top_GPa": 2.85}}], "run_times": ["a search for paths on the learned potential PET-MAD-S 1.6 (113 atoms): 4,771 s on 16 vCPUs (AMD EPYC).", "r²SCAN relaxations and elastic bands in our DFT code, for a guest in a void, 9 runs (113 atoms): 619 to 4,683 s each on 16 vCPUs (AMD EPYC 9755, Intel Xeon, Intel Xeon 6975P-C).", "searches for saddles and their ends with a learned potential, and not DFT, 9 runs (113 atoms): 52 to 158 s each on one shared H100.", "searches for lower electronic states, and single points in r²SCAN, PBEsol and RPBE, in our DFT code, 9 runs (112 to 113 atoms): 29 to 112 s each on one H100.", "r²SCAN relaxations and elastic bands in our DFT code, for a guest in a void, 11 runs (113 atoms): 30 to 91 s each on one H100.", "a search for paths on the learned potential PET-MAD-S 1.6, 3 runs (113 atoms): 1,791 to 2,167 s each on 4 vCPUs (AMD EPYC, Intel Xeon).", "r²SCAN relaxation of an element's crystal in our DFT code (1 atoms): 9 s on 8 vCPUs (AMD EPYC).", "PBEsol relaxation of an element's crystal in our DFT code (1 atoms): 7 s on 8 vCPUs (AMD EPYC).", "RPBE relaxation of an element's crystal in our DFT code (1 atoms): 6 s on 8 vCPUs (AMD EPYC).", "searches for lower electronic states, and single points in r²SCAN, PBEsol and RPBE, in our DFT code (112 atoms): 30 s on one H200."]}